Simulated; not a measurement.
{"material": "amorphous SiO₂/largely crystalline HfO₂ with an oxide layer of 50% Dy and 50% Ga", "family": "dipole layers between amorphous silica and largely crystalline hafnia", "design": {"dopant": "Ga", "codopant": "Dy", "share": 50}, "added_cations_1e14_per_cm2": {"Dy": 3.63, "Ga": 3.63}, "method": "Learned potentials made this structure. NEP89 quenched the two films, and PET-MAD relaxed them, and then, with every mass set to 25 u, melted the middle of the stack at 5000 K, held it at 3200 K for 4.5 ps, cooled it to 1400 K in 9 ps and then to 100 K, and relaxed it. r²SCAN in our DFT code at 500 eV (PAW, Γ point, dipole correction) then relaxed it for up to 12 steps, towards 0.12 eV/Å. Atoms tagged 0 stayed where the potentials put them, and those tagged 2 moved as one body. The undoped stacks' and crystalline oxides' values were calculated beforehand in our DFT code, with the same PAW files. A threshold shift is the vacuum step of a blank, which is the same stack with a layer of HfO₂, less this stack's. The learned potential is poor for open 4f shells, so it melted Y in place of Dy, and only the DFT relaxation tells the two apart. There Dy is trivalent, with its 4f electrons held in the core, so their levels are left out of the gap.", "check_against_measurements": "This method missed its check: for six elements, differences between mean shifts were 0.32 V off, where 0.25 was allowed and predicting no change gives 0.44. That supports a large change's direction, and not its size. The other quantities are unchecked. Measured with Dy alone, in other stacks: about −0.25 V from a 1 nm cap, of which an unknown share reached the interface (Van Elshocht et al., Journal of Vacuum Science and Technology B 27, 209, 2009). No measured shift was compared for Ga.", "limits": "There is no silicon channel, gate metal or fixed charge, and the layer was put at the interface by hand. The potentials have no explicit long-range electrostatics. PET-MAD's energies favour large dipoles more than r²SCAN's do, so it probably exaggerates differences between layers. The slab's free faces can set its gap. The melt's height is fixed by an assumed volume for each oxide, which the added thickness mostly repeats.", "note": "This is one small glass. Its step scatters from glass to glass by 0.6 to 1.2 V, depending on the layer, so only the mean of many is a prediction. A state's shares are as our DFT code divides it among the atoms, and another division would give other shares.", "caution": "Some of these results are doubtful; see the notes after them.", "zero_of_the_shifts": "The blank only adds HfO₂ to HfO₂, which should shift nothing, yet its vacuum step lies 0.26 ± 0.05 V from that of the stack with no layer, for an unknown cause. So the zero of these shifts is unsure by about that much, and those from the blank were mostly more negative than the measured ones. This layer's mean shift is negative from the blank and positive from the stack with no layer, so the calculation doesn't show which way it moves a threshold.", "threshold_shift_of_all_cells_V": {"mean": -0.204, "standard_error": 0.069, "cells": 127, "mean_from_the_stack_with_no_layer": 0.061}, "r2SCAN": {"vacuum_step_hafnia_less_silica_eV": -0.079, "slab_gap_eV": 3.904, "highest_filled_state_shares": {"O": 0.95, "Si": 0.0, "Hf": 0.04, "Dy": 0.0, "Ga": 0.0}, "lowest_empty_state_shares": {"O": 0.56, "Si": 0.08, "Hf": 0.07, "Dy": 0.05, "Ga": 0.24}, "threshold_shift_V": -1.775, "largest_force_left_eV_per_angstrom": 0.066, "dopants": {"Dy": {"effective_coordination_number": 4.99, "oxygen_bond_angstrom": 2.253, "share_of_its_oxygens_on_Si": 0.39, "share_of_its_oxygens_on_Hf": 0.56}, "Ga": {"effective_coordination_number": 3.77, "oxygen_bond_angstrom": 1.863, "share_of_its_oxygens_on_Si": 0.5, "share_of_its_oxygens_on_Hf": 0.36}}, "Si_O_Si_bridges": 42, "oxygens_on_one_Si": 12, "O_O_bonds": 0}, "structure_from_the_learned_potentials": {"cell_angstrom": [10.5, 10.5, 29.0], "elements": "O O O O O O O O O O Si O O Si O Si O Si Si Si O O Si O Si Si O O O O O O O O O Si Si Si Si O O O O Si Si Si Si O O O O O O Si O Si Si Si O Si Si O O O Si O O O O O O O Hf O O Hf O O O Hf Hf O Hf O Hf Hf Hf Hf O Hf O O Hf O O O Hf Hf Hf O O O O O O O O O O O O Hf Hf O Hf Hf O O O Hf O O Hf O O O O O Hf O O O O O O Hf O O Hf O O O O Hf O O Dy Ga O O Dy O O O Ga Ga O O Ga Dy O Dy O O", "tags": "00000010100110011001011100111000000101111111001101010010101110101011111111121122221111221121212211222221111222121122121111112121212212212211222211111111111111111111", "positions_angstrom": [[5.554, 1.892, 6.33], [6.562, 4.452, 5.822], [10.26, 9.547, 7.768], [0.335, 1.472, 8.887], [4.855, 10.169, 7.695], [3.696, 0.195, 5.354], [8.896, 1.589, 11.539], [0.95, 10.071, 5.441], [0.338, 7.355, 14.504], [6.982, 8.707, 7.796], [5.445, 3.518, 6.625], [1.249, 9.879, 19.555], [4.362, 0.496, 11.592], [2.313, 3.588, 6.258], [0.058, 5.784, 8.033], [3.493, 7.059, 9.578], [1.436, 5.929, 12.591], [0.138, 5.9, 6.419], [1.889, 1.726, 8.49], [5.667, 1.042, 14.702], [4.656, 7.613, 8.6], [0.573, 4.783, 10.456], [1.606, 7.274, 13.487], [7.917, 3.683, 9.819], [2.177, 0.62, 5.814], [10.296, 10.442, 9.096], [5.187, 4.909, 12.821], [2.05, 1.485, 12.494], [9.364, 9.227, 12.146], [8.821, 9.131, 5.737], [3.919, 3.954, 6.167], [5.776, 3.847, 8.215], [0.394, 7.495, 6.069], [2.238, 0.575, 7.423], [6.264, 9.827, 5.554], [5.853, 0.317, 11.034], [7.304, 8.705, 6.182], [3.184, 1.637, 11.381], [0.851, 5.973, 9.404], [10.263, 7.406, 18.127], [8.822, 10.262, 9.803], [6.472, 5.683, 10.342], [2.363, 6.196, 8.829], [4.301, 3.551, 13.123], [7.601, 5.665, 6.265], [6.919, 4.729, 9.019], [8.646, 10.478, 11.448], [2.849, 8.372, 10.236], [7.612, 5.646, 7.887], [3.969, 6.031, 10.727], [9.173, 5.46, 5.818], [6.433, 1.765, 10.58], [2.057, 3.175, 7.806], [10.387, 9.056, 6.225], [0.839, 9.935, 10.227], [5.102, 0.3, 6.211], [5.321, 5.926, 11.558], [5.566, 8.991, 8.561], [0.128, 3.691, 12.944], [1.354, 8.555, 10.84], [7.716, 2.667, 11.098], [7.103, 7.134, 5.728], [5.33, 9.946, 14.369], [1.957, 2.213, 5.392], [0.179, 5.038, 12.061], [1.336, 4.87, 5.908], [5.821, 9.559, 10.009], [9.298, 5.879, 12.107], [3.862, 3.106, 11.632], [0.4, 7.37, 10.176], [2.8, 1.604, 9.807], [5.09, 2.294, 13.789], [3.214, 5.786, 19.376], [8.481, 1.906, 19.945], [8.404, 6.952, 19.927], [1.373, 7.305, 22.113], [6.653, 9.813, 17.983], [2.88, 1.824, 17.985], [8.373, 5.939, 23.589], [10.123, 4.64, 23.218], [4.875, 2.056, 22.116], [4.875, 5.936, 23.585], [10.316, 5.929, 19.475], [8.371, 9.806, 19.862], [1.387, 3.23, 18.326], [8.294, 8.417, 18.326], [6.621, 9.889, 23.215], [6.626, 4.643, 23.216], [1.065, 2.049, 15.317], [6.823, 0.738, 19.42], [6.622, 8.416, 21.823], [1.538, 4.617, 19.766], [1.372, 2.054, 22.118], [1.494, 7.112, 19.954], [1.372, 8.745, 23.638], [8.371, 0.687, 23.593], [2.997, 0.581, 19.524], [10.026, 0.51, 19.488], [10.121, 9.89, 23.216], [3.124, 3.166, 21.832], [10.123, 3.166, 21.83], [8.37, 8.746, 23.635], [4.876, 3.496, 23.643], [1.27, 1.894, 19.982], [9.712, 9.885, 17.731], [7.618, 7.867, 13.675], [4.907, 1.458, 19.837], [4.87, 0.687, 23.588], [10.123, 8.416, 21.826], [3.123, 8.417, 21.826], [3.062, 3.921, 14.119], [8.372, 7.304, 22.111], [1.595, 8.448, 18.147], [7.619, 4.756, 18.416], [4.872, 7.304, 22.112], [3.124, 4.64, 23.218], [10.256, 1.861, 17.785], [1.374, 5.935, 23.586], [3.561, 9.492, 18.513], [6.419, 5.853, 19.555], [2.867, 4.376, 17.482], [1.702, 9.576, 16.502], [9.192, 8.346, 14.75], [2.956, 6.979, 17.668], [8.374, 3.497, 23.643], [4.756, 7.008, 20.064], [10.12, 5.887, 21.631], [5.351, 7.487, 15.501], [8.373, 2.054, 22.118], [4.986, 1.128, 16.175], [1.372, 3.494, 23.646], [3.115, 0.638, 21.632], [6.877, 2.13, 17.934], [3.123, 5.889, 21.632], [10.119, 0.638, 21.633], [0.342, 0.47, 16.227], [4.872, 8.744, 23.639], [6.62, 0.638, 21.632], [8.527, 3.252, 17.568], [4.873, 4.541, 19.293], [1.37, 0.686, 23.59], [6.625, 5.888, 21.628], [6.626, 3.167, 21.829], [3.121, 9.892, 23.216], [9.603, 10.214, 14.955], [7.26, 1.286, 14.608], [4.861, 9.415, 16.796], [6.624, 6.407, 16.429], [7.074, 10.227, 11.957], [7.508, 3.482, 12.482], [4.809, 3.0, 17.605], [10.189, 4.433, 18.093], [5.536, 4.905, 16.305], [1.503, 8.522, 12.432], [1.502, 2.757, 13.724], [7.921, 2.896, 14.128], [6.47, 7.23, 18.091], [8.194, 7.533, 16.299], [5.804, 8.228, 13.85], [8.113, 7.473, 11.588], [2.981, 7.216, 14.282], [3.547, 5.772, 15.771], [5.758, 7.373, 12.151], [8.454, 3.64, 15.65]]}, "structure_after_r2SCAN": {"cell_angstrom": [10.5, 10.5, 29.0], "elements": "O O O O O O O O O O Si O O Si O Si O Si Si Si O O Si O Si Si O O O O O O O O O Si Si Si Si O O O O Si Si Si Si O O O O O O Si O Si Si Si O Si Si O O O Si O O O O O O O Hf O O Hf O O O Hf Hf O Hf O Hf Hf Hf Hf O Hf O O Hf O O O Hf Hf Hf O O O O O O O O O O O O Hf Hf O Hf Hf O O O Hf O O Hf O O O O O Hf O O O O O O Hf O O Hf O O O O Hf O O Dy Ga O O Dy O O O Ga Ga O O Ga Dy O Dy O O", "tags": "00000010100110011001011100111000000101111111001101010010101110101011111111121122221111221121212211222221111222121122121111112121212212212211222211111111111111111111", "positions_angstrom": [[5.554, 1.892, 6.33], [6.562, 4.452, 5.822], [10.26, 9.547, 7.768], [0.335, 1.472, 8.887], [4.855, 10.169, 7.695], [3.696, 0.195, 5.354], [9.027, 1.64, 11.422], [0.95, 10.071, 5.441], [0.658, 7.421, 14.505], [6.982, 8.707, 7.796], [5.445, 3.518, 6.625], [1.87, 10.236, 19.29], [4.443, 0.574, 11.546], [2.313, 3.588, 6.258], [0.058, 5.784, 8.033], [3.513, 7.064, 9.59], [1.539, 5.852, 12.59], [0.138, 5.9, 6.419], [1.889, 1.726, 8.49], [6.244, 1.317, 14.544], [4.656, 7.613, 8.6], [0.565, 4.772, 10.467], [1.843, 7.234, 13.418], [7.985, 3.688, 9.688], [2.177, 0.62, 5.814], [10.296, 10.442, 9.096], [5.441, 5.034, 12.766], [2.178, 1.736, 12.428], [9.502, 9.356, 12.18], [8.821, 9.131, 5.737], [3.919, 3.954, 6.167], [5.776, 3.847, 8.215], [0.394, 7.495, 6.069], [2.238, 0.575, 7.423], [6.264, 9.827, 5.554], [5.933, 0.369, 10.997], [7.304, 8.705, 6.182], [3.326, 1.773, 11.323], [0.862, 5.952, 9.404], [10.888, 7.765, 17.894], [8.842, 10.206, 9.812], [6.524, 5.725, 10.288], [2.399, 6.132, 8.894], [4.594, 3.648, 13.009], [7.601, 5.665, 6.265], [6.919, 4.729, 9.019], [8.728, 10.55, 11.439], [2.844, 8.413, 10.124], [7.612, 5.646, 7.887], [4.043, 6.168, 10.813], [9.173, 5.46, 5.818], [6.551, 1.801, 10.556], [2.057, 3.175, 7.806], [10.387, 9.056, 6.225], [0.854, 9.952, 10.214], [5.102, 0.3, 6.211], [5.459, 6.073, 11.54], [5.566, 8.991, 8.561], [0.103, 3.708, 12.999], [1.383, 8.563, 10.783], [7.84, 2.733, 11.016], [7.103, 7.134, 5.728], [5.861, 10.209, 14.269], [1.957, 2.213, 5.392], [0.219, 5.068, 12.072], [1.336, 4.87, 5.908], [5.858, 9.602, 9.985], [9.406, 5.976, 12.136], [4.119, 3.193, 11.517], [0.408, 7.373, 10.146], [2.84, 1.655, 9.78], [5.427, 2.42, 13.637], [3.861, 6.106, 19.171], [9.125, 2.266, 19.747], [9.041, 7.308, 19.691], [2.028, 7.669, 21.88], [7.29, 10.151, 17.824], [3.522, 2.15, 17.748], [9.028, 6.303, 23.356], [10.778, 5.004, 22.984], [5.531, 2.42, 21.883], [5.531, 6.3, 23.352], [10.953, 6.276, 19.227], [9.024, 10.143, 19.664], [2.008, 3.548, 18.077], [8.913, 8.768, 18.113], [7.276, 10.252, 22.982], [7.281, 5.007, 22.983], [1.472, 2.444, 15.341], [7.474, 1.098, 19.216], [7.277, 8.78, 21.59], [2.169, 4.956, 19.519], [2.027, 2.418, 21.884], [2.138, 7.457, 19.715], [2.027, 9.109, 23.405], [9.026, 1.051, 23.359], [3.628, 0.932, 19.293], [10.655, 0.86, 19.289], [10.776, 10.254, 22.983], [3.779, 3.53, 21.598], [10.779, 3.53, 21.596], [9.025, 9.11, 23.402], [5.532, 3.86, 23.409], [1.93, 2.247, 19.755], [10.257, 10.254, 17.508], [7.928, 7.911, 13.541], [5.548, 1.818, 19.579], [5.525, 1.051, 23.354], [10.778, 8.78, 21.593], [3.778, 8.781, 21.592], [3.357, 4.058, 13.975], [9.028, 7.668, 21.877], [2.263, 8.766, 17.935], [8.278, 5.096, 18.222], [5.527, 7.668, 21.878], [3.78, 5.004, 22.985], [10.847, 2.181, 17.628], [2.029, 6.299, 23.353], [4.176, 9.816, 18.309], [7.063, 6.199, 19.329], [3.522, 4.688, 17.282], [2.273, 9.866, 16.272], [9.642, 8.64, 14.368], [3.604, 7.29, 17.449], [9.029, 3.861, 23.409], [5.399, 7.358, 19.824], [10.776, 6.251, 21.397], [5.757, 7.767, 15.346], [9.028, 2.417, 21.884], [5.68, 1.407, 16.057], [2.028, 3.858, 23.412], [3.771, 1.002, 21.398], [7.546, 2.467, 17.731], [3.778, 6.253, 21.398], [10.774, 1.002, 21.399], [0.859, 0.695, 16.05], [5.528, 9.108, 23.406], [7.276, 1.002, 21.398], [9.178, 3.597, 17.345], [5.525, 4.881, 19.088], [2.025, 1.05, 23.357], [7.28, 6.252, 21.395], [7.281, 3.531, 21.595], [3.777, 10.255, 22.983], [10.208, 10.459, 14.685], [7.808, 1.594, 14.267], [5.542, 9.69, 16.671], [7.188, 6.762, 16.177], [7.165, 10.256, 11.906], [7.781, 3.651, 12.317], [5.472, 3.31, 17.436], [10.844, 4.79, 17.834], [6.156, 5.224, 16.1], [1.568, 8.467, 12.36], [1.781, 3.01, 13.695], [8.688, 3.173, 13.843], [7.079, 7.566, 17.847], [8.682, 8.014, 16.022], [6.188, 8.485, 13.698], [8.268, 7.538, 11.464], [3.31, 7.217, 13.998], [4.132, 6.047, 15.622], [5.988, 7.518, 12.042], [9.007, 3.914, 15.44]]}, "notes_on_the_results": {"known_limit": "Where our DFT code holds a lanthanide's 4f shell in the core, it uses pslibrary's PAW files with an added f projector. That projector was set by agreement with VASP, so a repeat in VASP isn't wholly independent. "}, "run_times": ["melt and quench of 2 cells with the learned potential PET-MAD, 64 runs (164 atoms): 2,379 to 7,115 s each on 4 vCPUs (AMD EPYC, Intel Xeon).", "r²SCAN relaxation in our DFT code, 128 runs (164 atoms): 133 to 1,207 s each on 16 vCPUs (AMD EPYC, Intel Xeon).", "HSE06 single point in our DFT code, 4 runs (164 atoms): 446 to 975 s each on 16 vCPUs (AMD EPYC, Intel Xeon)."]}